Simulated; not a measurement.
{"material": "amorphous SiO₂/largely crystalline HfO₂ with an oxide layer of 50% Li and 50% Nb", "family": "dipole layers between amorphous silica and largely crystalline hafnia", "design": {"dopant": "Li", "codopant": "Nb", "share": 50}, "added_cations_1e14_per_cm2": {"Li": 3.63, "Nb": 3.63}, "method": "Learned potentials made this structure. NEP89 quenched the two films, and PET-MAD relaxed them, and then, with every mass set to 25 u, melted the middle of the stack at 5000 K, held it at 3200 K for 4.5 ps, cooled it to 1400 K in 9 ps and then to 100 K, and relaxed it. r²SCAN at 500 eV (PAW, Γ point, dipole correction) then relaxed it for up to 12 steps, towards 0.12 eV/Å. Atoms tagged 0 stayed where the potentials put them, and those tagged 2 moved as one body. The undoped stacks' and crystalline oxides' values were calculated beforehand in the DFT code, with the same PAW files. A threshold shift is the vacuum step of a blank, which is the same stack with a layer of HfO₂, less this stack's.", "check_against_measurements": "This method missed its check: for six elements, differences between mean shifts were 0.32 V off, where 0.25 was allowed and predicting no change gives 0.44. That supports a large change's direction, and not its size. The other quantities are unchecked. No measured shift was compared for Li. No measured shift was compared for Nb.", "limits": "There is no silicon channel, gate metal or fixed charge, and the layer was put at the interface by hand. The potentials have no explicit long-range electrostatics. PET-MAD's energies favour large dipoles more than r²SCAN's do, so it probably exaggerates differences between layers. The slab's free faces can set its gap. The melt's height is fixed by an assumed volume for each oxide, which the added thickness mostly repeats.", "note": "This is one small glass. Its step scatters from glass to glass by 0.6 to 1.2 V, depending on the layer, so only the mean of many is a prediction. A state's shares are as the DFT code divides it among the atoms, and another division would give other shares.", "zero_of_the_shifts": "The blank only adds HfO₂ to HfO₂, which should shift nothing, yet its vacuum step lies 0.26 ± 0.05 V from that of the stack with no layer, for an unknown cause. So the zero of these shifts is unsure by about that much, and those from the blank were mostly more negative than the measured ones.", "threshold_shift_of_all_cells_V": {"mean": -0.575, "standard_error": 0.079, "cells": 125, "mean_from_the_stack_with_no_layer": -0.315}, "r2SCAN": {"vacuum_step_hafnia_less_silica_eV": -0.391, "slab_gap_eV": 2.763, "highest_filled_state_shares": {"O": 0.95, "Si": 0.0, "Hf": 0.04, "Li": 0.0, "Nb": 0.01}, "lowest_empty_state_shares": {"O": 0.3, "Si": 0.03, "Hf": 0.0, "Li": 0.0, "Nb": 0.66}, "threshold_shift_V": -1.504, "largest_force_left_eV_per_angstrom": 0.657, "dopants": {"Li": {"effective_coordination_number": 3.26, "oxygen_bond_angstrom": 2.002, "share_of_its_oxygens_on_Si": 0.81, "share_of_its_oxygens_on_Hf": 0.5}, "Nb": {"effective_coordination_number": 4.32, "oxygen_bond_angstrom": 1.921, "share_of_its_oxygens_on_Si": 0.37, "share_of_its_oxygens_on_Hf": 0.63}}, "Si_O_Si_bridges": 39, "oxygens_on_one_Si": 18, "O_O_bonds": 0}, "structure_from_the_learned_potentials": {"cell_angstrom": [10.5, 10.5, 29.0], "elements": "O O O O Si Si O Si Si Si Si O O Si O O O O Si O O O Si O O O Si Si O Si Si Si Si O O O O Si O O O Si O Si O O O O Si O O O O O O Si Si O Si O O O O O Si O O O O Si O O Hf O O O O O O O O O O O O O O Hf O Hf O Hf O O Hf O O O O O Hf Hf O Hf O O O O O Hf O Hf Hf Hf O Hf O Hf O Hf O O O O O O Hf Hf Hf O Hf O O O Hf Hf Hf O O O O Hf Hf O O Li O Li O O Nb Li Nb O Li O O Nb O O O O O Nb", "tags": "11100110101111110100100100100100010101110111101110000011010011101010010111211112112221122211221212112121222222211222121212121112221211212112111211111111111111111111", "positions_angstrom": [[6.193, 0.162, 12.826], [5.658, 5.888, 19.701], [8.32, 0.666, 14.502], [1.158, 9.436, 7.486], [10.282, 9.322, 8.292], [2.125, 2.016, 14.534], [2.404, 0.654, 10.515], [3.871, 9.848, 6.8], [6.932, 1.226, 13.905], [7.702, 5.45, 6.752], [3.734, 0.266, 9.667], [4.788, 6.878, 11.456], [7.52, 2.461, 12.928], [0.047, 6.403, 14.84], [5.727, 0.34, 17.582], [7.291, 8.879, 15.839], [6.388, 6.367, 6.553], [10.471, 1.137, 11.279], [8.786, 3.986, 9.145], [4.925, 8.612, 6.63], [10.248, 4.611, 9.487], [4.45, 1.598, 9.122], [5.206, 7.167, 7.313], [9.147, 8.209, 11.736], [5.641, 7.363, 8.878], [8.546, 9.056, 5.712], [6.896, 2.85, 11.414], [4.771, 2.083, 7.609], [7.656, 3.997, 6.017], [1.202, 3.943, 9.53], [1.164, 9.407, 5.874], [3.706, 4.853, 8.209], [9.131, 0.048, 6.115], [4.825, 5.048, 9.439], [3.899, 6.18, 7.273], [8.077, 3.605, 10.542], [9.299, 10.493, 7.745], [6.266, 0.016, 11.204], [7.153, 6.526, 10.716], [5.195, 6.779, 14.384], [9.624, 7.906, 7.832], [2.431, 4.922, 14.147], [2.922, 0.672, 14.04], [7.561, 7.894, 11.493], [3.538, 8.44, 13.21], [0.422, 7.996, 5.466], [0.225, 9.304, 9.831], [5.518, 3.55, 11.602], [5.592, 6.342, 10.144], [3.931, 3.467, 7.377], [6.352, 2.299, 7.476], [4.395, 0.877, 6.565], [0.125, 0.099, 5.409], [2.744, 9.601, 5.616], [3.198, 5.741, 12.974], [1.252, 1.783, 10.508], [9.46, 7.758, 6.196], [1.279, 7.385, 15.049], [7.792, 2.586, 6.823], [8.871, 6.288, 5.976], [4.71, 10.17, 10.816], [7.138, 9.258, 10.691], [6.91, 7.956, 12.958], [8.246, 1.367, 5.833], [4.238, 7.026, 12.998], [8.867, 2.793, 8.034], [1.056, 2.38, 8.974], [2.251, 5.004, 8.907], [7.91, 5.144, 8.357], [9.595, 4.222, 16.726], [3.472, 9.816, 8.388], [1.677, 3.325, 11.027], [9.795, 0.896, 15.911], [5.788, 7.605, 17.735], [1.467, 9.426, 23.588], [1.113, 9.28, 12.665], [8.373, 9.523, 19.851], [8.452, 2.387, 19.867], [2.923, 4.153, 18.167], [6.71, 5.928, 23.591], [3.295, 9.371, 19.918], [0.463, 9.941, 15.4], [1.782, 7.675, 21.772], [9.525, 9.431, 23.539], [9.521, 5.935, 23.546], [9.885, 5.684, 16.132], [8.406, 4.362, 17.862], [5.562, 0.678, 23.16], [4.312, 4.185, 21.578], [8.154, 5.931, 22.069], [5.607, 2.497, 19.258], [4.433, 7.758, 19.455], [4.312, 0.678, 21.573], [7.037, 4.18, 21.775], [7.144, 6.022, 18.333], [7.036, 0.679, 21.775], [3.056, 6.079, 19.934], [4.268, 5.938, 23.536], [8.42, 7.66, 18.15], [3.177, 2.389, 19.974], [5.566, 4.179, 23.163], [4.593, 0.619, 19.464], [7.036, 7.68, 21.778], [4.514, 4.114, 19.463], [1.785, 0.678, 21.771], [9.564, 0.679, 21.585], [9.524, 2.429, 23.54], [6.711, 9.43, 23.591], [1.782, 4.182, 21.766], [2.9, 9.427, 22.055], [4.269, 9.43, 23.528], [9.753, 0.711, 19.382], [1.768, 5.873, 18.376], [0.319, 0.677, 23.166], [9.563, 4.182, 21.586], [5.561, 7.679, 23.164], [0.501, 2.46, 19.764], [0.32, 4.178, 23.167], [9.232, 3.001, 15.801], [0.317, 7.676, 23.17], [0.319, 9.44, 19.646], [1.466, 5.924, 23.589], [6.913, 6.138, 16.04], [1.466, 2.431, 23.582], [9.182, 7.073, 14.235], [8.335, 5.791, 19.968], [4.278, 0.711, 16.177], [2.902, 5.929, 22.058], [8.152, 9.43, 22.067], [4.269, 2.43, 23.527], [9.691, 4.072, 19.595], [6.71, 2.429, 23.587], [5.355, 4.865, 17.44], [3.272, 0.838, 17.996], [8.154, 2.429, 22.066], [7.152, 9.397, 18.088], [2.901, 2.431, 22.053], [5.784, 9.362, 19.616], [8.507, 0.422, 17.647], [9.564, 7.676, 21.585], [0.344, 5.87, 19.799], [1.937, 2.357, 18.257], [2.102, 9.164, 14.656], [4.311, 7.678, 21.575], [6.849, 1.378, 10.617], [9.421, 2.784, 13.811], [0.538, 1.919, 14.418], [4.144, 10.223, 12.848], [0.426, 4.092, 17.732], [3.438, 6.974, 17.603], [10.311, 9.692, 11.601], [3.791, 3.818, 11.994], [7.358, 7.462, 14.776], [3.211, 5.312, 15.53], [7.205, 2.181, 18.343], [3.65, 9.4, 15.876], [0.642, 7.509, 17.997], [9.964, 7.825, 19.42], [2.689, 3.36, 13.733], [5.75, 1.49, 14.958], [0.804, 5.139, 14.07], [2.678, 2.18, 16.066], [0.376, 1.191, 17.637], [4.722, 6.231, 16.389]]}, "structure_after_r2SCAN": {"cell_angstrom": [10.5, 10.5, 29.0], "elements": "O O O O Si Si O Si Si Si Si O O Si O O O O Si O O O Si O O O Si Si O Si Si Si Si O O O O Si O O O Si O Si O O O O Si O O O O O O Si Si O Si O O O O O Si O O O O Si O O Hf O O O O O O O O O O O O O O Hf O Hf O Hf O O Hf O O O O O Hf Hf O Hf O O O O O Hf O Hf Hf Hf O Hf O Hf O Hf O O O O O O Hf Hf Hf O Hf O O O Hf Hf Hf O O O O Hf Hf O O Li O Li O O Nb Li Nb O Li O O Nb O O O O O Nb", "tags": "11100110101111110100100100100100010101110111101110000011010011101010010111211112112221122211221212112121222222211222121212121112221211212112111211111111111111111111", "positions_angstrom": [[6.388, -0.244, 12.538], [5.987, 5.042, 19.36], [8.937, -0.071, 13.504], [1.158, 9.436, 7.486], [10.282, 9.322, 8.292], [2.577, 1.33, 14.311], [2.492, 0.648, 10.557], [3.871, 9.848, 6.8], [7.384, 0.619, 13.537], [7.702, 5.45, 6.752], [3.769, 0.246, 9.656], [4.962, 6.528, 11.344], [7.744, 2.018, 12.741], [0.245, 5.641, 14.473], [6.045, -0.54, 17.293], [7.699, 8.125, 15.558], [6.388, 6.367, 6.553], [10.576, 1.187, 11.41], [8.786, 3.986, 9.145], [4.925, 8.612, 6.63], [10.265, 4.578, 9.478], [4.45, 1.598, 9.122], [5.206, 7.167, 7.313], [9.298, 8.022, 11.663], [5.641, 7.363, 8.878], [8.546, 9.056, 5.712], [7.042, 2.549, 11.315], [4.771, 2.083, 7.609], [7.656, 3.997, 6.017], [1.22, 3.906, 9.53], [1.164, 9.407, 5.874], [3.706, 4.853, 8.209], [9.131, 0.048, 6.115], [4.948, 4.926, 9.306], [3.899, 6.18, 7.273], [8.144, 3.475, 10.52], [9.299, 10.493, 7.745], [6.409, -0.25, 10.921], [7.32, 6.333, 10.523], [5.366, 6.203, 14.132], [9.624, 7.906, 7.832], [2.661, 4.223, 13.87], [3.38, -0.001, 13.819], [7.751, 7.679, 11.33], [3.555, 7.817, 12.976], [0.422, 7.996, 5.466], [0.016, 9.481, 9.876], [5.667, 3.23, 11.554], [5.756, 6.19, 10.001], [3.931, 3.467, 7.377], [6.352, 2.299, 7.476], [4.395, 0.877, 6.565], [0.125, 0.099, 5.409], [2.744, 9.601, 5.616], [3.392, 5.112, 12.722], [1.296, 1.741, 10.524], [9.46, 7.758, 6.196], [1.459, 6.665, 14.61], [7.792, 2.586, 6.823], [8.871, 6.288, 5.976], [4.818, 9.983, 10.63], [7.276, 8.983, 10.453], [7.054, 7.599, 12.786], [8.246, 1.367, 5.833], [4.349, 6.448, 12.826], [8.867, 2.793, 8.034], [1.08, 2.336, 8.982], [2.251, 5.004, 8.907], [7.91, 5.144, 8.357], [9.874, 3.425, 16.334], [3.472, 9.816, 8.388], [1.76, 3.301, 10.994], [10.066, 0.144, 15.647], [6.115, 6.778, 17.412], [1.794, 8.564, 23.24], [1.174, 9.17, 12.509], [8.732, 8.684, 19.49], [8.788, 1.538, 19.514], [3.228, 3.334, 17.863], [7.037, 5.065, 23.242], [3.622, 8.528, 19.564], [0.479, 9.045, 15.156], [2.109, 6.813, 21.423], [9.852, 8.568, 23.19], [9.848, 5.073, 23.197], [10.093, 4.923, 15.778], [8.696, 3.505, 17.484], [5.889, -0.184, 22.811], [4.639, 3.323, 21.23], [8.481, 5.069, 21.72], [5.925, 1.664, 18.891], [4.762, 6.919, 19.129], [4.639, -0.184, 21.225], [7.365, 3.318, 21.427], [7.465, 5.167, 17.985], [7.364, -0.183, 21.426], [3.376, 5.24, 19.591], [4.595, 5.076, 23.188], [8.732, 6.798, 17.839], [3.504, 1.524, 19.623], [5.893, 3.317, 22.814], [4.908, -0.245, 19.13], [7.363, 6.817, 21.429], [4.842, 3.275, 19.127], [2.112, -0.184, 21.423], [9.891, -0.183, 21.236], [9.851, 1.567, 23.191], [7.038, 8.567, 23.242], [2.11, 3.32, 21.417], [3.227, 8.565, 21.706], [4.596, 8.568, 23.18], [10.094, -0.104, 19.047], [2.096, 5.051, 18.022], [0.646, -0.185, 22.818], [9.89, 3.32, 21.238], [5.889, 6.816, 22.815], [0.833, 1.622, 19.385], [0.647, 3.316, 22.818], [9.49, 2.231, 15.358], [0.644, 6.814, 22.821], [0.672, 8.618, 19.31], [1.793, 5.062, 23.241], [7.132, 5.385, 15.644], [1.794, 1.569, 23.234], [9.364, 6.234, 13.818], [8.643, 4.887, 19.61], [4.683, -0.103, 15.868], [3.23, 5.067, 21.709], [8.479, 8.567, 21.719], [4.596, 1.568, 23.179], [10.007, 3.24, 19.233], [7.038, 1.567, 23.238], [5.649, 4.05, 17.09], [3.607, -0.008, 17.636], [8.481, 1.567, 21.717], [7.485, 8.55, 17.784], [3.228, 1.568, 21.704], [6.13, 8.504, 19.318], [8.806, -0.353, 17.314], [9.892, 6.814, 21.236], [0.674, 5.03, 19.432], [2.301, 1.528, 17.904], [2.236, 8.516, 14.404], [4.638, 6.816, 21.227], [6.988, 1.141, 10.392], [10.082, 2.107, 13.361], [0.998, 1.117, 14.336], [4.354, 9.532, 12.545], [0.716, 3.278, 17.318], [3.753, 6.2, 17.303], [10.203, 9.693, 11.785], [3.917, 3.444, 11.638], [7.612, 6.762, 14.431], [3.416, 4.595, 15.266], [7.522, 1.328, 17.974], [3.808, 8.668, 15.612], [0.946, 6.686, 17.634], [10.302, 7.011, 19.074], [2.978, 2.675, 13.438], [6.509, 0.626, 14.88], [1.025, 4.353, 13.769], [3.227, 1.506, 15.798], [0.712, 0.389, 17.235], [5.023, 5.452, 16.077]]}, "run_times": ["melt and quench of 2 cells with the learned potential PET-MAD, 64 runs (164 atoms): 2,127 to 5,883 s each on 4 vCPUs (AMD EPYC, Intel Xeon).", "r²SCAN relaxation, 125 runs (164 atoms): 100 to 627 s each on 16 vCPUs (AMD EPYC, Intel Xeon).", "HSE06 single point, 4 runs (164 atoms): 667 to 823 s each on 16 vCPUs (AMD EPYC, Intel Xeon)."]}